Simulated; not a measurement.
{"material": "amorphous GaTaO₄ on GaN", "family": "amorphous insulators on GaN and silicon carbide", "design": {"channel": "GaN", "host": "Ta", "guest": "Ga", "share": 0.5, "nitrogen": 0}, "what": "one cell of amorphous GaTaO₄", "formula": "Ga18Ta18O72", "method": "Quenched from the melt with the learned potential PET-MAD, which also gave the vibrations, and relaxed with its cell in r²SCAN (our DFT code). The gap with vibrations is from one snapshot, so its difference from the gap at rest is noisy. A gap is at Γ. It passes over one filled level for every 20 anions, and up to as many empty ones that are spread over fewer than ten atoms. The optical permittivity is from r²SCAN in VASP.", "check_against_measurements": {"summary": "Barriers for holes were compared with 18 photoemission values from three groups, mostly of simple oxides on GaN. A change of insulator within one group's values was 0.63 eV off, against 1.03 eV for predicting no change, but among the metal oxides alone it was hardly better than predicting no change. Barriers for electrons failed the same check (1.6 eV off, no better than no change), and oxynitrides, the interface's own dipole and the other properties are unchecked.", "properties": {"barrier for holes": {"bar": "missed, with an error in a change of 0.63 eV, where 0.5 was allowed and predicting no change gives 1.03", "least_change_taken_as_resolved": "0.65 eV"}}, "failed": {"barrier for electrons": "an error in a change of 1.63 eV, against a bar of 0.50 and 1.60 for predicting no change"}}, "known_limit": "Against 12 measured cases on GaN and SiC, ten of this method's conduction edges were within about 0.8 eV, as often high as low. MgO's was about 3 eV too low, and that of an oxide of Al and Ti 1.5 eV too high. So a change in the barrier for electrons between insulators was no better than predicting none.", "caveats": ["By our own rule, a cell is partly crystallised if its cations' strongest Bragg peak is over half a perfect crystal's. Glassy ones have 0.15 to 0.4 of it, and some lie between.", "The hybrid's gaps of these glasses can miss those of real films by about 2 eV either way. Silica's is 9.9 eV against a measured 8.9 (Afanas'ev and Stesmans, 2000), and MgO's barriers on GaN are 2.3 eV for holes and 0.1 for electrons, against a measured 1.2 and 2.8 (Supardan and colleagues, 2019)."], "quench_ps": 14.1, "partly_crystallised": false, "density_g_cm3": 5.842, "optical_permittivity_zz": 3.448, "gap_ev": {"r2scan": 3.961, "hse06": 5.069, "dielectric_dependent_pbe0": 6.215, "dielectric_dependent_pbe0_with_vibrations": 6.171}, "cations": {"Ga": {"anions_around": 4.278, "median_bond_angstrom": 1.861}, "Ta": {"anions_around": 5.222, "median_bond_angstrom": 1.926}}, "largest_force_left_ev_angstrom": 0.021, "structure_from_learned_potential": {"lattice_angstrom": [[11.764, 0.0, 0.0], [0.0, 11.764, 0.0], [0.0, 0.0, 11.764]], "sites_fractional": [["O", 0.9537, 0.4661, 0.7357], ["Ga", 0.0958, 0.1715, 0.5255], ["O", 0.0407, 0.7006, 0.8266], ["O", 0.8304, 0.2085, 0.1515], ["Ta", 0.24, 0.8233, 0.317], ["Ga", 0.3679, 0.6595, 0.0943], ["O", 0.4277, 0.4641, 0.2942], ["O", 0.7093, 0.722, 0.2699], ["Ga", 0.9273, 0.6156, 0.7696], ["O", 0.099, 0.5441, 0.1915], ["O", 0.1969, 0.5081, 0.4127], ["O", 0.1546, 0.5681, 0.9676], ["Ta", 0.1223, 0.9817, 0.083], ["O", 0.623, 0.5651, 0.7073], ["O", 0.0069, 0.3434, 0.2368], ["O", 0.8696, 0.9578, 0.6187], ["Ga", 0.5067, 0.3195, 0.9375], ["Ga", 0.1299, 0.2453, 0.2617], ["O", 0.8349, 0.4485, 0.0747], ["O", 0.7404, 0.1853, 0.7419], ["O", 0.2731, 0.7134, 0.2032], ["O", 0.2286, 0.8953, 0.4589], ["O", 0.5303, 0.3937, 0.085], ["O", 0.7177, 0.1231, 0.5047], ["O", 0.2673, 0.0451, 0.0713], ["Ga", 0.6439, 0.7227, 0.119], ["Ta", 0.3792, 0.8294, 0.8222], ["O", 0.4332, 0.5311, 0.5583], ["O", 0.8974, 0.5905, 0.307], ["O", 0.7511, 0.5235, 0.4957], ["O", 0.4986, 0.6844, 0.1805], ["O", 0.1873, 0.6946, 0.5798], ["O", 0.2348, 0.7638, 0.7875], ["Ta", 0.4072, 0.3498, 0.1864], ["Ta", 0.0556, 0.5787, 0.3451], ["Ta", 0.8339, 0.0279, 0.4723], ["O", 0.4305, 0.0881, 0.4427], ["O", 0.0861, 0.3112, 0.5901], ["O", 0.0751, 0.3438, 0.0126], ["O", 0.0976, 0.9139, 0.6759], ["Ta", 0.0503, 0.2207, 0.8724], ["O", 0.8998, 0.257, 0.9336], ["Ga", 0.0972, 0.7565, 0.6898], ["O", 0.7074, 0.775, 0.68], ["O", 0.1272, 0.8513, 0.9995], ["O", 0.2189, 0.1018, 0.5915], ["O", 0.6051, 0.9655, 0.326], ["O", 0.7908, 0.8611, 0.4474], ["Ta", 0.5951, 0.5092, 0.5654], ["Ga", 0.9083, 0.0816, 0.1917], ["O", 0.7993, 0.6206, 0.8472], ["Ta", 0.2812, 0.5849, 0.523], ["Ta", 0.301, 0.363, 0.7248], ["Ga", 0.8274, 0.8029, 0.5903], ["O", 0.8347, 0.0059, 0.3046], ["O", 0.5203, 0.1646, 0.903], ["Ta", 0.7391, 0.5762, 0.3406], ["Ta", 0.4188, 0.0931, 0.006], ["O", 0.237, 0.336, 0.1906], ["Ga", 0.6746, 0.4657, 0.058], ["O", 0.3315, 0.5001, 0.0879], ["O", 0.503, 0.7347, 0.8061], ["Ta", 0.473, 0.0418, 0.2948], ["Ta", 0.667, 0.6999, 0.8114], ["O", 0.1396, 0.9126, 0.2279], ["O", 0.4057, 0.9596, 0.9114], ["O", 0.0045, 0.143, 0.7409], ["Ta", 0.7994, 0.9382, 0.9761], ["Ga", 0.7117, 0.2456, 0.6078], ["O", 0.6971, 0.8306, 0.9078], ["O", 0.0885, 0.0981, 0.9529], ["Ga", 0.3227, 0.1791, 0.4942], ["O", 0.932, 0.9715, 0.0823], ["O", 0.7391, 0.0785, 0.9638], ["O", 0.7198, 0.8661, 0.1209], ["Ta", 0.9224, 0.3256, 0.0985], ["Ga", 0.7303, 0.8803, 0.2862], ["O", 0.3549, 0.2883, 0.5983], ["Ga", 0.1682, 0.7183, 0.9254], ["Ga", 0.9726, 0.9902, 0.7337], ["Ga", 0.7401, 0.2199, 0.8877], ["O", 0.0996, 0.7242, 0.3605], ["O", 0.0612, 0.1227, 0.1891], ["O", 0.6663, 0.3511, 0.9334], ["O", 0.9034, 0.9313, 0.8568], ["Ga", 0.2379, 0.9463, 0.602], ["O", 0.6033, 0.3528, 0.5773], ["O", 0.1916, 0.2092, 0.4], ["Ta", 0.961, 0.4065, 0.5902], ["O", 0.4195, 0.388, 0.8243], ["O", 0.1868, 0.2898, 0.813], ["O", 0.2427, 0.4958, 0.668], ["O", 0.9421, 0.7102, 0.6351], ["Ga", 0.4592, 0.6161, 0.3219], ["O", 0.3627, 0.9075, 0.6838], ["O", 0.3326, 0.7334, 0.9658], ["O", 0.9706, 0.106, 0.4686], ["O", 0.3688, 0.9253, 0.2776], ["O", 0.8435, 0.3138, 0.5539], ["O", 0.9938, 0.5184, 0.4861], ["O", 0.5067, 0.0509, 0.1271], ["Ta", 0.1728, 0.4637, 0.0801], ["O", 0.3493, 0.69, 0.4102], ["O", 0.5836, 0.606, 0.4162], ["O", 0.685, 0.4847, 0.2303], ["O", 0.6455, 0.6156, 0.0075], ["O", 0.3771, 0.2532, 0.0348], ["O", 0.4444, 0.215, 0.2616]]}, "structure_after_r2scan": {"lattice_angstrom": [[11.937, 0.01, -0.164], [0.01, 11.454, -0.081], [-0.164, -0.081, 11.777]], "sites_fractional": [["O", 0.9601, 0.4603, 0.7386], ["Ga", 0.1023, 0.1671, 0.5233], ["O", 0.0395, 0.7021, 0.8279], ["O", 0.8365, 0.2169, 0.1618], ["Ta", 0.2307, 0.8214, 0.3133], ["Ga", 0.3715, 0.6637, 0.0936], ["O", 0.4323, 0.4707, 0.2958], ["O", 0.7108, 0.7223, 0.2655], ["Ga", 0.9258, 0.6122, 0.7749], ["O", 0.097, 0.5525, 0.1713], ["O", 0.1965, 0.4981, 0.4054], ["O", 0.1657, 0.5569, 0.9491], ["Ta", 0.1198, 0.9853, 0.0811], ["O", 0.6182, 0.5591, 0.7058], ["O", 0.0151, 0.3644, 0.2533], ["O", 0.871, 0.9526, 0.6212], ["Ga", 0.5065, 0.3202, 0.9418], ["Ga", 0.1356, 0.2556, 0.2681], ["O", 0.837, 0.4533, 0.0812], ["O", 0.7389, 0.1973, 0.7411], ["O", 0.272, 0.7159, 0.1956], ["O", 0.2155, 0.8948, 0.4554], ["O", 0.5324, 0.3906, 0.0901], ["O", 0.7216, 0.1188, 0.5041], ["O", 0.2625, 0.0495, 0.078], ["Ga", 0.6419, 0.7281, 0.1169], ["Ta", 0.3776, 0.824, 0.8193], ["O", 0.4323, 0.5332, 0.5479], ["O", 0.8948, 0.5864, 0.3055], ["O", 0.7506, 0.5321, 0.5], ["O", 0.4998, 0.6933, 0.1814], ["O", 0.1803, 0.6923, 0.5711], ["O", 0.2341, 0.755, 0.7827], ["Ta", 0.4085, 0.3527, 0.1879], ["Ta", 0.0513, 0.5599, 0.3313], ["Ta", 0.839, 0.0246, 0.4747], ["O", 0.4339, 0.088, 0.4459], ["O", 0.0898, 0.309, 0.5916], ["O", 0.0759, 0.3413, 0.0224], ["O", 0.0959, 0.9107, 0.677], ["Ta", 0.0471, 0.2279, 0.874], ["O", 0.9004, 0.2638, 0.9408], ["Ga", 0.0949, 0.7477, 0.6875], ["O", 0.7081, 0.7696, 0.6784], ["O", 0.1306, 0.8512, 0.9975], ["O", 0.2223, 0.097, 0.5949], ["O", 0.6022, 0.9609, 0.3253], ["O", 0.7935, 0.8556, 0.4456], ["Ta", 0.5926, 0.5115, 0.5585], ["Ga", 0.9122, 0.0831, 0.198], ["O", 0.7985, 0.6131, 0.8479], ["Ta", 0.2783, 0.583, 0.5152], ["Ta", 0.2984, 0.3659, 0.7323], ["Ga", 0.8256, 0.7953, 0.5897], ["O", 0.8358, 0.0063, 0.3053], ["O", 0.5126, 0.1622, 0.9098], ["Ta", 0.7399, 0.5779, 0.3427], ["Ta", 0.4105, 0.0928, 0.0093], ["O", 0.2397, 0.3421, 0.1941], ["Ga", 0.6756, 0.4635, 0.0657], ["O", 0.3374, 0.5018, 0.0884], ["O", 0.5074, 0.7356, 0.8123], ["Ta", 0.4699, 0.0387, 0.2971], ["Ta", 0.6679, 0.6953, 0.8088], ["O", 0.1306, 0.9163, 0.227], ["O", 0.3878, 0.9625, 0.9057], ["O", 0.9984, 0.1473, 0.7427], ["Ta", 0.8016, 0.9414, 0.9754], ["Ga", 0.7148, 0.2483, 0.602], ["O", 0.7019, 0.8302, 0.9052], ["O", 0.086, 0.0996, 0.9505], ["Ga", 0.3262, 0.1745, 0.5027], ["O", 0.9335, 0.9737, 0.0843], ["O", 0.7411, 0.0849, 0.9626], ["O", 0.72, 0.8722, 0.1185], ["Ta", 0.9282, 0.3325, 0.1086], ["Ga", 0.7297, 0.8837, 0.2837], ["O", 0.3558, 0.284, 0.6121], ["Ga", 0.1718, 0.7152, 0.9214], ["Ga", 0.9744, 0.9888, 0.7369], ["Ga", 0.7466, 0.2286, 0.8878], ["O", 0.1003, 0.7093, 0.3463], ["O", 0.0587, 0.1376, 0.1877], ["O", 0.665, 0.3544, 0.9375], ["O", 0.9038, 0.9344, 0.8588], ["Ga", 0.233, 0.9366, 0.6017], ["O", 0.6044, 0.3512, 0.5592], ["O", 0.1973, 0.2074, 0.4034], ["Ta", 0.965, 0.4047, 0.5895], ["O", 0.4161, 0.3935, 0.8329], ["O", 0.1826, 0.2971, 0.819], ["O", 0.2494, 0.5005, 0.6644], ["O", 0.9392, 0.7002, 0.6366], ["Ga", 0.4595, 0.6278, 0.3233], ["O", 0.3606, 0.8942, 0.6767], ["O", 0.3341, 0.7321, 0.9625], ["O", 0.9754, 0.1012, 0.4705], ["O", 0.3614, 0.9241, 0.2824], ["O", 0.8466, 0.3125, 0.5502], ["O", 0.998, 0.5106, 0.4798], ["O", 0.4984, 0.042, 0.1284], ["Ta", 0.1802, 0.4653, 0.0739], ["O", 0.3436, 0.6939, 0.4066], ["O", 0.5855, 0.6158, 0.4149], ["O", 0.6871, 0.4759, 0.2366], ["O", 0.6453, 0.6139, 0.0103], ["O", 0.37, 0.2569, 0.0369], ["O", 0.4429, 0.2144, 0.2632]]}, "run_times": ["r²SCAN and HSE06 on the channel's crystal in our DFT code (4 atoms): 11 s on 16 vCPUs (Intel Xeon).", "melt, quench and vibrations of the glass with PET-MAD, 6 runs (108 atoms): 844 to 2,031 s each on 4 vCPUs (AMD EPYC, Intel Xeon).", "r²SCAN relaxation of the glass in our DFT code, 6 runs (108 atoms): 240 to 804 s each on 16 vCPUs (Intel Xeon).", "levels of the glass in our DFT code, once with HSE06 and twice with dielectric-dependent PBE0, 6 runs (108 atoms): 446 to 953 s each on 16 vCPUs (Intel Xeon).", "melt and quench of the insulator on the channel with PET-MAD, 10 runs (291 atoms): 740 to 1,385 s each on 16 vCPUs (AMD EPYC, Intel Xeon).", "r²SCAN relaxation of the stack in our DFT code, 10 runs (381 atoms): 376 to 1,028 s each on 16 vCPUs (AMD EPYC, Intel Xeon)."]}